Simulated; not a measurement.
{"formula": "ScHf3Zr6", "space_group": "C2/m", "property": "Bader charges", "method": {"name": "r²SCAN, with Bader's analysis of the density", "program": "our DFT code", "known_error": "In our tests on over 100 crystals, our DFT code's and VASP's mean charges of an element differed by 0.01 e in the median, and by about 0.3 e at most, in perchlorates, where our DFT code's match a calculation with all the electrons."}, "notes": ["Sites are numbered by element in the order of the structure's list, and are given only where an element's atoms differ by 0.05 e or more.", "A Bader charge is not an oxidation state: in a salt it's usually smaller, and in an alloy it also counts how the atoms share the space.", "Our own script averages the atoms' charges, and gives any maximum of the density on a bond between two like atoms of a non-metal or metalloid to those atoms.", "Electrons between the atoms, as in an electride, count as an atom's unless the density has a maximum there.", "The values leave out spin–orbit coupling."], "structure": {"cell": {"a": 30.912, "b": 3.146, "c": 10.025, "beta": 108.86}, "sites": [["Sc", "4i", 0.073, 0, 0.2099], ["Hf", "4i", 0.3259, 0, 0.7091], ["Hf", "4i", 0.3289, 0, 0.1932], ["Hf", "4i", 0.4766, 0, 0.6029], ["Zr", "4i", 0.0722, 0, 0.6872], ["Zr", "4i", 0.1245, 0, 0.9973], ["Zr", "4i", 0.2213, 0, 0.5913], ["Zr", "4i", 0.2248, 0, 0.0991], ["Zr", "4i", 0.3748, 0, 0.4975], ["Zr", "4i", 0.4714, 0, 0.0963]], "relaxed_in": "r²SCAN", "starting_structure": "a calculated one from the Alexandria database"}, "values": {"mean_charges_e": {"Sc": 1.24, "Hf": -0.55, "Zr": 0.07}, "charges_of_unlike_sites_e": {"Hf1": -0.53, "Hf2": -0.29, "Hf3": -0.82, "Zr1": 0.67, "Zr2": -0.62, "Zr3": 0.53, "Zr4": 0.38, "Zr5": -0.39, "Zr6": -0.16}, "mean_basin_volumes_Å3": {"Sc": 13.4, "Hf": 26.5, "Zr": 22.9}}, "ground_state": {"method": "r²SCAN", "program": "our DFT code", "energy_above_hull_meV_per_atom": 72, "magnetic_order": "none"}, "run_times": {"this_property": ["Our DFT code, r²SCAN single point with Bader charges (20 atoms, 320 k-points): 57 s on 16 vCPUs (Intel Xeon)."]}}